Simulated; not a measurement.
{"formula": "EuCd2P2", "space_group": "P-3m1", "property": "magnetic moments under pressure", "method": {"name": "r²SCAN, from cells of slightly less and more volume with the shape and atoms relaxed, at 0 K", "program": "dft", "known_error": "In our tests of r²SCAN on three strongly magnetic metals, the net moment's fall with pressure was within 12% of the measured one in two of them, but three times too small in YFe₂, and in 29 crystals whose d ln m/d ln V was 1 or more, another meta-GGA found no magnetic order in half, and typically differed by a factor of two in the rest."}, "notes": ["The remaining notes are on the crystal's structure and ground state.", "r²SCAN can make the volume of a compound of divalent Eu 5% too small.", "r²SCAN can choose the wrong magnetic order in a metal."], "caution": "The crystal's structure or ground state is in some doubt; see the notes after the results.", "values": {"log_moment_slope_with_log_volume": 0.01, "hydrostatic_bulk_modulus_GPa": 60.2}, "structure": {"cell": {"a": 4.335, "c": 7.112}, "sites": [["Eu", "1a", 0, 0, 0], ["Cd", "2d", "1/3", "2/3", 0.3618], ["P", "2d", "1/3", "2/3", 0.7532]], "relaxed_in": "r²SCAN", "starting_structure": "a calculated one from the Materials Project"}, "ground_state": {"method": "r²SCAN", "program": "dft", "energy_above_hull_meV_per_atom": 0, "magnetic_order": "ferromagnetic", "kind_of_order_is_decided_in_this_method": false}, "notes_on_the_results": {"notes": ["With 2% less and more volume (steps of 0.02 in ln V), and the shape and atoms relaxed, in the same magnetic order, the pressure changes by +1.26 and −1.15 GPa, which is a bulk modulus of 60.2 GPa. Each 1% of volume changes a by 0.29% and c by 0.43%.", "The integral of the spin density's size, which is 1.43 μB per atom, changes by −0.02% when squeezed and by +0.02% when stretched, so d ln m/d ln V is 0.01. The net moment doesn't change.", "The remaining notes are on the crystal's structure and ground state.", "The magnetic order is undecided, since the lowest states are too close to rank with confidence.", "r²SCAN puts europium's filled 4f states too high, which often closes a gap, and then makes its magnetic order unreliable. In that functional the crystal's electrons nearly fill whole bands, so the real one may well be a semiconductor."]}, "run_times": {"this_property": ["r²SCAN relaxation in a fixed cell, 5 runs (5 atoms, 972 k-points, spin-polarised): from 11 s (2 steps) to 17 s (3 steps) on 16 vCPUs (AMD EPYC), summing to 71 s."]}}